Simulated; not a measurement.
{"material": "amorphous SiO₂/largely crystalline HfO₂ with an oxide layer of Hg", "family": "dipole layers between amorphous silica and largely crystalline hafnia", "design": {"dopant": "Hg", "codopant": null, "share": 50}, "added_cations_1e14_per_cm2": {"Hg": 7.26}, "method": "Learned potentials made this structure. NEP89 quenched the two films, and PET-MAD relaxed them, and then, with every mass set to 25 u, melted the middle of the stack at 5000 K, held it at 3200 K for 4.5 ps, cooled it to 1400 K in 9 ps and then to 100 K, and relaxed it. r²SCAN at 500 eV (PAW, Γ point, dipole correction) then relaxed it for up to 12 steps, towards 0.12 eV/Å. Atoms tagged 0 stayed where the potentials put them, and those tagged 2 moved as one body. The undoped stacks' and crystalline oxides' values were calculated beforehand in the DFT code, with the same PAW files. A threshold shift is the vacuum step of a blank, which is the same stack with a layer of HfO₂, less this stack's.", "check_against_measurements": "This method missed its check: for six elements, differences between mean shifts were 0.32 V off, where 0.25 was allowed and predicting no change gives 0.44. That supports a large change's direction, and not its size. The other quantities are unchecked. No measured shift was compared for Hg.", "limits": "There is no silicon channel, gate metal or fixed charge, and the layer was put at the interface by hand. The potentials have no explicit long-range electrostatics. PET-MAD's energies favour large dipoles more than r²SCAN's do, so it probably exaggerates differences between layers. The slab's free faces can set its gap. The melt's height is fixed by an assumed volume for each oxide, which the added thickness mostly repeats.", "note": "This is one small glass. Its step scatters from glass to glass by 0.6 to 1.2 V, depending on the layer, so only the mean of many is a prediction. A state's shares are as the DFT code divides it among the atoms, and another division would give other shares.", "zero_of_the_shifts": "The blank only adds HfO₂ to HfO₂, which should shift nothing, yet its vacuum step lies 0.26 ± 0.05 V from that of the stack with no layer, for an unknown cause. So the zero of these shifts is unsure by about that much, and those from the blank were mostly more negative than the measured ones.", "left_out_of_the_mean_because": "the gap was under 0.2 eV", "r2SCAN": {"vacuum_step_hafnia_less_silica_eV": -1.642, "slab_gap_eV": 0.022, "highest_filled_state_shares": {"Si": 0.01, "O": 0.92, "Hf": 0.02, "Hg": 0.04}, "lowest_empty_state_shares": {"Si": 0.03, "O": 0.95, "Hf": 0.0, "Hg": 0.02}, "threshold_shift_V": -0.45, "largest_force_left_eV_per_angstrom": 1.014, "dopants": {"Hg": {"effective_coordination_number": 2.2, "oxygen_bond_angstrom": 2.085, "share_of_its_oxygens_on_Si": 0.5, "share_of_its_oxygens_on_Hf": 0.5}}, "Si_O_Si_bridges": 45, "oxygens_on_one_Si": 7, "O_O_bonds": 0}, "structure_from_the_learned_potentials": {"cell_angstrom": [10.5, 10.5, 29.0], "elements": "Si O Si Si Si O O O O Si O O Si O O O O O Si O O Si O O Si Si O Si O Si O O O O Si O O Si O Si O O O Si Si O Si Si Si O Si O O O Si O O O O O O O O Si O O O O O Si O O O Hf Hf Hf Hf Hf Hf O Hf O Hf O O O O O Hf Hf O O O O Hf O O O Hf O O O O O Hf O O O O Hf Hf Hf Hf O O O O O O O O Hf O Hf O O O Hf O O O O Hf O O O O Hf O Hf O O Hf O O O Hg Hg O O Hg Hg O Hg O O Hg O Hg Hg", "tags": "1111011000111011111000110010011000100100011110010011110001100100001101111212212111112121222112222111121212112122121122111121122111221122222212221111111111111111", "positions_angstrom": [[9.153, 8.578, 11.818], [9.373, 10.176, 11.892], [5.67, 5.877, 13.922], [2.716, 7.942, 9.23], [8.864, 7.868, 6.305], [4.788, 1.299, 13.398], [2.102, 4.091, 14.309], [5.533, 2.681, 6.642], [7.373, 4.471, 6.002], [2.384, 2.802, 8.858], [6.131, 9.941, 12.573], [9.234, 4.055, 10.251], [4.702, 4.05, 11.512], [10.433, 10.126, 8.533], [3.301, 9.438, 9.236], [8.728, 1.169, 9.742], [8.66, 8.182, 10.355], [3.172, 1.6, 9.602], [7.583, 7.543, 9.286], [9.747, 3.645, 5.354], [7.304, 3.575, 8.447], [9.928, 2.061, 5.734], [5.265, 4.786, 12.845], [0.005, 7.789, 12.217], [4.35, 5.27, 8.762], [6.373, 3.944, 7.153], [2.15, 7.672, 10.707], [0.784, 9.171, 7.521], [3.167, 4.187, 8.643], [2.003, 4.725, 12.816], [0.59, 4.408, 12.082], [6.188, 0.344, 5.624], [8.029, 0.079, 7.469], [1.421, 7.861, 8.207], [0.019, 3.406, 10.95], [2.064, 2.247, 7.395], [4.922, 0.519, 7.976], [5.711, 1.038, 11.963], [10.311, 8.581, 6.384], [8.949, 4.845, 6.135], [3.718, 6.763, 8.842], [2.229, 8.975, 13.083], [7.249, 5.289, 14.326], [8.451, 4.608, 8.98], [4.153, 0.311, 9.377], [1.906, 10.106, 6.838], [2.13, 1.106, 6.261], [8.784, 1.094, 11.362], [5.07, 1.144, 6.476], [5.334, 5.141, 7.494], [6.589, 8.709, 13.399], [5.709, 7.343, 13.266], [5.131, 0.279, 10.622], [7.713, 5.933, 9.478], [7.746, 10.481, 5.863], [3.649, 1.097, 5.678], [9.071, 6.394, 5.63], [5.04, 4.939, 10.199], [5.297, 2.6, 11.371], [9.815, 1.931, 7.363], [0.899, 1.515, 5.263], [8.106, 8.195, 13.018], [9.45, 4.824, 7.692], [9.256, 0.728, 8.302], [8.181, 7.773, 7.79], [7.981, 8.925, 5.424], [3.086, 4.063, 11.797], [7.361, 1.458, 11.998], [8.751, 1.072, 5.146], [1.627, 7.734, 12.196], [6.133, 8.12, 9.52], [1.068, 3.058, 9.775], [0.136, 8.762, 18.262], [7.07, 9.16, 23.425], [5.346, 7.581, 18.605], [8.82, 6.576, 22.326], [5.317, 1.324, 22.323], [3.57, 4.901, 19.699], [5.317, 6.573, 22.327], [9.132, 8.098, 16.417], [7.098, 4.901, 19.637], [5.294, 2.195, 16.263], [8.862, 2.278, 18.386], [3.701, 6.228, 18.227], [1.816, 10.455, 23.794], [7.078, 6.292, 18.187], [0.072, 5.167, 21.846], [1.853, 6.297, 20.139], [0.069, 9.163, 23.425], [1.817, 6.574, 22.33], [0.065, 10.416, 21.841], [1.828, 1.078, 20.218], [3.536, 1.065, 18.238], [3.566, 10.412, 21.839], [0.068, 3.91, 23.427], [7.069, 2.437, 22.035], [1.816, 2.761, 23.851], [5.313, 3.78, 19.8], [8.86, 7.609, 18.529], [10.5, 6.273, 18.285], [7.126, 3.51, 18.011], [8.819, 8.012, 23.852], [5.332, 9.02, 20.049], [5.317, 10.453, 23.796], [7.072, 10.171, 19.712], [0.069, 7.693, 22.035], [8.816, 3.765, 19.856], [5.346, 6.304, 20.2], [8.816, 10.453, 23.8], [3.596, 10.145, 19.7], [8.819, 1.325, 22.325], [3.568, 9.16, 23.424], [0.119, 10.156, 19.733], [1.818, 8.014, 23.854], [5.334, 1.065, 20.137], [1.826, 3.769, 20.01], [7.07, 10.41, 21.84], [3.567, 7.686, 22.038], [1.88, 9.063, 19.985], [8.828, 9.055, 19.972], [1.885, 7.098, 16.498], [5.316, 2.276, 18.401], [0.068, 2.444, 22.032], [1.813, 2.32, 18.605], [0.126, 3.474, 18.109], [7.069, 7.687, 22.036], [8.815, 5.202, 23.797], [1.827, 7.567, 18.476], [8.834, 1.088, 20.115], [8.781, 6.292, 20.191], [5.318, 2.761, 23.85], [3.564, 5.16, 21.844], [0.051, 4.894, 19.69], [3.429, 3.566, 18.008], [7.066, 5.161, 21.842], [3.567, 2.438, 22.036], [5.316, 5.202, 23.799], [3.567, 3.909, 23.427], [8.82, 2.761, 23.853], [1.815, 1.326, 22.322], [3.648, 8.73, 18.175], [5.318, 8.012, 23.85], [7.068, 3.908, 23.425], [1.818, 5.204, 23.806], [9.007, 1.68, 16.141], [4.937, 5.822, 15.341], [0.44, 1.716, 15.04], [6.496, 3.695, 15.538], [6.618, 9.071, 15.016], [0.172, 0.997, 18.227], [8.847, 10.124, 16.187], [2.141, 8.212, 14.924], [2.114, 6.35, 12.935], [8.209, 6.741, 15.342], [7.028, 8.768, 18.194], [7.065, 1.012, 18.197], [2.798, 1.494, 13.94], [9.97, 2.131, 11.805], [2.969, 5.042, 16.101], [5.81, 0.396, 15.41]]}, "structure_after_r2SCAN": {"cell_angstrom": [10.5, 10.5, 29.0], "elements": "Si O Si Si Si O O O O Si O O Si O O O O O Si O O Si O O Si Si O Si O Si O O O O Si O O Si O Si O O O Si Si O Si Si Si O Si O O O Si O O O O O O O O Si O O O O O Si O O O Hf Hf Hf Hf Hf Hf O Hf O Hf O O O O O Hf Hf O O O O Hf O O O Hf O O O O O Hf O O O O Hf Hf Hf Hf O O O O O O O O Hf O Hf O O O Hf O O O O Hf O O O O Hf O Hf O O Hf O O O Hg Hg O O Hg Hg O Hg O O Hg O Hg Hg", "tags": "1111011000111011111000110010011000100100011110010011110001100100001101111212212111112121222112222111121212112122121122111121122111221122222212221111111111111111", "positions_angstrom": [[9.394, 8.521, 11.712], [9.664, 10.11, 11.676], [6.251, 5.825, 13.882], [2.696, 7.934, 9.254], [8.864, 7.868, 6.305], [5.2, 1.332, 13.414], [2.208, 4.163, 14.444], [5.533, 2.681, 6.642], [7.373, 4.471, 6.002], [2.384, 2.802, 8.858], [5.888, 9.804, 12.544], [9.314, 4.102, 10.276], [4.951, 4.104, 11.557], [10.433, 10.126, 8.533], [3.342, 9.418, 9.32], [8.758, 1.225, 9.731], [9.151, 7.955, 10.237], [3.196, 1.61, 9.618], [7.856, 7.511, 9.342], [9.747, 3.645, 5.354], [7.304, 3.575, 8.447], [9.928, 2.061, 5.734], [5.818, 4.963, 12.614], [0.147, 7.786, 12.415], [4.35, 5.27, 8.762], [6.373, 3.944, 7.153], [2.118, 7.63, 10.722], [0.784, 9.171, 7.521], [3.167, 4.187, 8.643], [2.177, 4.708, 12.925], [0.815, 4.341, 12.108], [6.188, 0.344, 5.624], [8.029, 0.079, 7.469], [1.421, 7.861, 8.207], [0.091, 3.422, 10.991], [2.064, 2.247, 7.395], [4.922, 0.519, 7.976], [5.886, 0.966, 11.938], [10.311, 8.581, 6.384], [8.949, 4.845, 6.135], [3.718, 6.763, 8.842], [2.445, 8.937, 13.09], [7.846, 5.525, 14.128], [8.479, 4.582, 8.99], [4.162, 0.322, 9.37], [1.906, 10.106, 6.838], [2.13, 1.106, 6.261], [8.954, 1.024, 11.322], [5.07, 1.144, 6.476], [5.334, 5.141, 7.494], [6.775, 8.738, 13.364], [5.903, 7.388, 13.631], [5.24, 0.37, 10.554], [7.717, 5.913, 9.48], [7.746, 10.481, 5.863], [3.649, 1.097, 5.678], [9.071, 6.394, 5.63], [5.086, 4.878, 10.151], [5.532, 2.607, 11.472], [9.815, 1.931, 7.363], [0.899, 1.515, 5.263], [8.14, 8.219, 12.668], [9.45, 4.824, 7.692], [9.256, 0.728, 8.302], [8.181, 7.773, 7.79], [7.981, 8.925, 5.424], [3.402, 4.068, 12.066], [7.531, 1.146, 12.044], [8.751, 1.072, 5.146], [1.765, 7.706, 12.271], [6.593, 8.32, 9.894], [1.092, 3.04, 9.792], [1.039, 8.718, 18.24], [7.99, 9.078, 23.475], [6.248, 7.563, 18.678], [9.74, 6.494, 22.376], [6.238, 1.242, 22.374], [4.455, 4.858, 19.741], [6.238, 6.491, 22.377], [9.931, 8.045, 16.359], [8.009, 4.884, 19.72], [6.095, 2.252, 16.402], [9.803, 2.204, 18.469], [4.607, 6.223, 18.318], [2.737, 10.373, 23.845], [7.96, 6.231, 18.19], [0.993, 5.085, 21.897], [2.756, 6.226, 20.168], [0.99, 9.08, 23.476], [2.738, 6.492, 22.381], [0.986, 10.334, 21.892], [2.721, 0.978, 20.267], [4.417, 1.056, 18.342], [4.487, 10.33, 21.89], [0.99, 3.828, 23.478], [7.99, 2.355, 22.086], [2.737, 2.679, 23.901], [6.211, 3.731, 19.71], [9.776, 7.549, 18.526], [11.427, 6.223, 18.315], [8.136, 3.525, 17.995], [9.74, 7.929, 23.903], [6.244, 8.946, 20.127], [6.238, 10.37, 23.846], [7.98, 10.11, 19.783], [0.99, 7.611, 22.086], [9.696, 3.693, 19.918], [6.286, 6.232, 20.251], [9.737, 10.371, 23.85], [4.495, 10.091, 19.774], [9.74, 1.243, 22.375], [4.49, 9.078, 23.474], [1.025, 10.074, 19.774], [2.739, 7.932, 23.904], [6.223, 0.968, 20.198], [2.727, 3.689, 20.102], [7.991, 10.328, 21.89], [4.488, 7.604, 22.088], [2.777, 8.967, 20.013], [9.743, 8.964, 19.985], [2.921, 7.058, 16.492], [6.191, 2.159, 18.432], [0.989, 2.362, 22.083], [2.689, 2.275, 18.683], [1.025, 3.441, 18.172], [7.99, 7.605, 22.087], [9.736, 5.12, 23.847], [2.747, 7.517, 18.508], [9.769, 0.992, 20.174], [9.679, 6.235, 20.202], [6.239, 2.678, 23.9], [4.485, 5.078, 21.894], [0.952, 4.837, 19.742], [4.17, 3.604, 17.982], [7.987, 5.079, 21.892], [4.488, 2.355, 22.086], [6.237, 5.12, 23.85], [4.488, 3.827, 23.477], [9.741, 2.679, 23.903], [2.736, 1.244, 22.372], [4.572, 8.724, 18.219], [6.239, 7.93, 23.901], [7.989, 3.826, 23.475], [2.739, 5.122, 23.857], [9.721, 1.615, 16.274], [5.588, 5.335, 15.277], [0.992, 1.762, 15.156], [7.216, 4.419, 16.279], [7.257, 9.318, 14.815], [1.063, 0.951, 18.273], [9.678, 10.067, 16.296], [2.766, 8.182, 14.921], [2.273, 6.331, 12.979], [8.87, 6.931, 15.106], [7.931, 8.741, 18.224], [7.958, 1.018, 18.323], [3.245, 1.472, 14.044], [10.022, 2.141, 11.822], [3.484, 4.805, 16.102], [6.635, 0.587, 15.519]]}, "run_times": ["melt and quench of 2 cells with the learned potential PET-MAD, 64 runs (160 atoms): 2,447 to 7,797 s each on 4 vCPUs (AMD EPYC, Intel Xeon).", "r²SCAN relaxation, 121 runs (160 atoms): 114 to 1,939 s each on 16 vCPUs (AMD EPYC, Intel Xeon).", "HSE06 single point, 3 runs (160 atoms): 553 to 1,151 s each on 16 vCPUs (AMD EPYC, Intel Xeon)."]}